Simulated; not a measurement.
{"formula": "ScTiS3", "space_group": "C2/m", "property": "relaxed structure and formation energy", "method": {"name": "r²SCAN", "program": "dft", "known_error": "On compounds other than oxides and halides in our tests, it missed measured formation enthalpies by 0.06 eV per atom and volumes by 1.6% on average. Its competing phases and elements may have used any of our builds. Put on one zero, their energies agreed within 0.13 meV per atom in nine of ten, but about one magnetic run in fifty ended in another state."}, "notes": ["A learned potential took the relaxation's first steps, and DFT finished it. No distortion of lower symmetry was looked for, except any that an order of spins or orbitals brings, so the crystal may be unstable against one.", "The hull is built from a list of measured and predicted phases of these elements, in the same method. Most of those were relaxed by a learned potential and then loosely by DFT, which in a few left the potential's cell as it was.", "In our tests the cohesive energies of 22 transition metals missed by 0.4 eV per atom on average, and a compound carries its elements' errors in proportion.", "The states at the Fermi level are averaged over about 0.1 eV.", "A label such as S1 counts that element's sites, in the structure's order.", "The formation energy is relative to hcp Sc (ferromagnetic in r²SCAN, unlike the real metal; the moments lower that metal by about 40 meV per Sc atom), ω-Ti (lower in r²SCAN than its usual form) and orthorhombic S₈.", "Our list of phases has no other structure of this formula, so none was compared.", "Without a U, r²SCAN can turn an insulating sulfide or selenide with moments into a metal, as r²SCAN did GaV₄S₈ in our tests, though most such metals had no gap in HSE06 either.", "r²SCAN can give a metal moments that are too large, or that the real one lacks, and can choose the wrong order."], "values": {"formation_energy_eV_per_atom": -1.849, "energy_above_hull_meV_per_atom": 70, "cohesive_energy_eV_per_atom": 5.36, "band_gap_eV": 0.0, "states_at_fermi_level_per_eV_per_atom": 0.27, "unenhanced_sommerfeld_coefficient_mJ_per_K2_per_mol_of_atoms": 0.64, "density_g_per_cm3": 3.21, "volume_Å3_per_atom": 19.56, "magnetic_order": "antiferromagnetic", "kind_of_order_is_decided_in_this_method": true, "net_moment_μB_per_formula_unit": 0.0, "dimensions_of_bonding": 3, "is_polar": false, "nearest_neighbours_Å": {"Ti–S": 2.42, "Sc–S": 2.55}, "neighbours": {"Sc": "6 S (4 at 2.55 and 2 at 2.57 Å) [ScS₆ octahedron, angles 86 to 93°]", "Ti": "6 S (2 at 2.42, 2 at 2.48 and 2 at 2.52 Å) [TiS₆ octahedron, angles 84 to 94°]", "S1": "2 Ti at 2.42 Å and 2 Sc at 2.57 Å", "S2": "2 Ti at 2.48 and 2.52 Å and 2 Sc at 2.55 Å"}, "shortest_distances_of_other_pairs_Å": {"Ti–Ti": 3.38, "Sc–Sc": 3.57, "Sc–Ti": 3.58}, "lowest_mixture_of_other_formulas": [{"formula": "Sc2S3", "space_group": "Fddd", "share_of_atoms": 0.5, "formation_energy_eV_per_atom": -2.197, "structure_is_from": "the Materials Project"}, {"formula": "Ti2S3", "space_group": "Cc", "share_of_atoms": 0.5, "formation_energy_eV_per_atom": -1.641, "structure_is_by_analogy": true}], "energy_above_that_mixture_meV_per_atom": 70}, "structure": {"cell": {"a": 6.161, "b": 10.901, "c": 6.162, "beta": 108.99}, "sites": [["Sc", "4g", 0, 0.1638, 0], ["Ti", "4h", 0, 0.3449, 0.5], ["S", "4i", 0.2615, 0, 0.2535], ["S", "8j", 0.2447, 0.1761, 0.7372]], "relaxed_in": "r²SCAN", "before_relaxation": {"source": "a calculated one from the Alexandria database", "space_group": "C2/m", "cell": {"a": 6.142, "b": 10.825, "c": 6.158, "beta": 109.36}, "sites": [["Sc", "4g", 0, 0.1633, 0], ["Ti", "4h", 0, 0.3406, 0.5], ["S", "4i", 0.2632, 0, 0.2546], ["S", "8j", 0.2453, 0.1718, 0.736]]}}, "notes_on_the_results": {"notes": ["Through its 6 S, Sc shares edges with 3 Sc and 4 Ti, and corners with 4 Ti. Through its 6 S, Ti shares edges with 4 Sc and 3 Ti, and corners with 4 Sc.", "It has no gap, as the valence and conduction bands overlap, by at least 0.33 eV."]}, "run_times": {"relaxation_and_ground_state": ["The learned potential PET-MAD, first guess at the structure, which DFT may not use (10 atoms): 12 s on 4 vCPUs (AMD EPYC).", "r²SCAN single point, 2 runs (10 atoms): 9 s (60 k-points, spin-polarised) and 12 s (192 k-points, light settings) on 4 vCPUs (AMD EPYC).", "r²SCAN single point, 13 runs (spin-polarised): from 8 s (10 atoms, 192 k-points, light settings) to 42 s (20 atoms, 256 k-points) on 16 vCPUs (AMD EPYC), summing to 4.4 min.", "r²SCAN relaxation, 2 runs (spin-polarised): 26 s (10 atoms, 6×6×6 k-mesh, 6 steps) and 34 s (20 atoms, 108 k-points, 4 steps) on 16 vCPUs (AMD EPYC).", "r²SCAN single point, 2 runs (20 atoms, 96 k-points, spin-polarised, light settings): 73 s to 1.8 min each on 16 vCPUs (AMD EPYC).", "r²SCAN single point with band energies, 3 runs (20 atoms, 256 k-points, spin-polarised): from 37 s (bands at 26 k-points) to 96 s (bands at 180 k-points) on 16 vCPUs (AMD EPYC), summing to 3.0 min.", "Together these used 3.1 vCPU-hours."]}}